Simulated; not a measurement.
{"formula": "HfMo2O8", "space_group": "C2/c", "property": "shifts of the vibrations at Γ with pressure", "method": {"name": "harmonic modes at Γ, from force constants by perturbation theory in r²SCAN, in cells with 2% less and more volume, with the shape and atoms relaxed", "program": "The DFT code, with our own scripts for the modes and their slopes", "known_error": "In our tests on 14 insulators without moments, half of 62 measured slopes, all under 10 cm⁻¹ per GPa, were met within 0.4, and nine in ten within 1.1."}, "notes": ["A Grüneisen parameter is −d ln ν/d ln V, and a slope is that times the frequency over the bulk modulus, both at zero pressure and 0 K.", "In our tests, two codes' Grüneisen parameters differed by up to 0.15 for lines above 170 cm⁻¹, and mostly by up to 0.4 for those from 90 to 150, and none under 90 was compared. For a line near 90 cm⁻¹ that pressure softens fast, they were −5.9 and −4.4.", "Polar modes are taken at their transverse frequencies.", "The cell's angles change too, so the axes' changes needn't add up to the volume's.", "The values leave out spin–orbit coupling.", "The remaining notes are on the crystal's structure and ground state.", "In a wide-gap oxide of Ti, V, Nb, Ta, Mo or W, the gap in r²SCAN is typically 0 to 15% below the measured edge of absorption, by our tests."], "structure": {"cell": {"a": 11.453, "b": 7.882, "c": 7.444, "beta": 122.28}, "sites": [["Hf", "4e", 0, 0.0192, 0.25], ["Mo", "8f", 0.2179, 0.278, 0.7577], ["O", "8f", 0.0931, 0.1127, 0.58], ["O", "8f", 0.1333, 0.4629, 0.6639], ["O", "8f", 0.1451, 0.2034, 0.2873], ["O", "8f", 0.1534, 0.1644, 0.9381]], "relaxed_in": "r²SCAN", "starting_structure": "a calculated one from the Materials Project"}, "values": {"highest_mode_slope_cm-1_per_GPa": -0.5, "highest_mode_gruneisen_parameter": -0.05, "least_gruneisen_parameter_of_modes_from_50_cm-1": null, "modes": [{"frequency_cm-1": 69, "symmetry": "Au", "allowed_in": "infrared", "gruneisen_parameter": -2.9, "slope_cm-1_per_GPa": -2.0, "kinetic_energy_and_motion": "Mo 51%, O 35%"}, {"frequency_cm-1": 70, "symmetry": "Ag", "allowed_in": "Raman", "gruneisen_parameter": 0.4, "slope_cm-1_per_GPa": 0.2, "kinetic_energy_and_motion": "Mo 51%, O 49%"}, {"frequency_cm-1": 80, "symmetry": "Bu", "allowed_in": "infrared", "gruneisen_parameter": null, "slope_cm-1_per_GPa": null, "kinetic_energy_and_motion": "O 44%, Mo 44%"}, {"frequency_cm-1": 106, "symmetry": "Au", "allowed_in": "infrared", "gruneisen_parameter": 0.4, "slope_cm-1_per_GPa": 0.4, "kinetic_energy_and_motion": "O 59%, Mo 41%"}, {"frequency_cm-1": 107, "symmetry": "Bg", "allowed_in": "Raman", "gruneisen_parameter": 2.0, "slope_cm-1_per_GPa": 2.2, "kinetic_energy_and_motion": "Mo 42%, Hf 37%, O 21%"}, {"frequency_cm-1": 111, "symmetry": "Ag", "allowed_in": "Raman", "gruneisen_parameter": 0.7, "slope_cm-1_per_GPa": 0.8, "kinetic_energy_and_motion": "Hf 81%"}, {"frequency_cm-1": 125, "symmetry": "Bg", "allowed_in": "Raman", "gruneisen_parameter": 1.2, "slope_cm-1_per_GPa": 1.6, "kinetic_energy_and_motion": "Mo 50%, O 44%"}, {"frequency_cm-1": 133, "symmetry": "Bu", "allowed_in": "infrared", "gruneisen_parameter": 2.5, "slope_cm-1_per_GPa": 3.4, "kinetic_energy_and_motion": "Hf 40%, O 36%, Mo 24%"}, {"frequency_cm-1": 138, "symmetry": "Bg", "allowed_in": "Raman", "gruneisen_parameter": 1.2, "slope_cm-1_per_GPa": 1.8, "kinetic_energy_and_motion": "Hf 64%, Mo 23%"}, {"frequency_cm-1": 142, "symmetry": "Bg", "allowed_in": "Raman", "gruneisen_parameter": 3.1, "slope_cm-1_per_GPa": 4.5, "kinetic_energy_and_motion": "Hf 60%, O 34%"}, {"frequency_cm-1": 156, "symmetry": "Bu", "allowed_in": "infrared", "gruneisen_parameter": 0.8, "slope_cm-1_per_GPa": 1.2, "kinetic_energy_and_motion": "O 74%"}, {"frequency_cm-1": 164, "symmetry": "Ag", "allowed_in": "Raman", "gruneisen_parameter": -0.4, "slope_cm-1_per_GPa": -0.7, "kinetic_energy_and_motion": "O 70%, Mo 29%"}, {"frequency_cm-1": 171, "symmetry": "Bg", "allowed_in": "Raman", "gruneisen_parameter": -0.11, "slope_cm-1_per_GPa": -0.2, "kinetic_energy_and_motion": "O 93%"}, {"frequency_cm-1": 180, "symmetry": "Au", "allowed_in": "infrared", "gruneisen_parameter": 0.58, "slope_cm-1_per_GPa": 1.1, "kinetic_energy_and_motion": "O 69%, Mo 21%"}, {"frequency_cm-1": 180, "symmetry": "Bu", "allowed_in": "infrared", "gruneisen_parameter": 2.38, "slope_cm-1_per_GPa": 4.4, "kinetic_energy_and_motion": "O 49%, Hf 38%"}, {"frequency_cm-1": 188, "symmetry": "Ag", "allowed_in": "Raman", "gruneisen_parameter": 1.07, "slope_cm-1_per_GPa": 2.0, "kinetic_energy_and_motion": "O 61%, Mo 29%"}, {"frequency_cm-1": 190, "symmetry": "Au", "allowed_in": "infrared", "gruneisen_parameter": 1.26, "slope_cm-1_per_GPa": 2.4, "kinetic_energy_and_motion": "O 58%, Hf 25%, Mo 17%"}, {"frequency_cm-1": 221, "symmetry": "Ag", "allowed_in": "Raman", "gruneisen_parameter": -0.66, "slope_cm-1_per_GPa": -1.5, "kinetic_energy_and_motion": "O 77%, Mo 23%"}, {"frequency_cm-1": 226, "symmetry": "Bg", "allowed_in": "Raman", "gruneisen_parameter": 0.66, "slope_cm-1_per_GPa": 1.5, "kinetic_energy_and_motion": "O 82%"}, {"frequency_cm-1": 242, "symmetry": "Au", "allowed_in": "infrared", "gruneisen_parameter": 0.16, "slope_cm-1_per_GPa": 0.4, "kinetic_energy_and_motion": "O 55%, Mo 37%"}, {"frequency_cm-1": 248, "symmetry": "Ag", "allowed_in": "Raman", "gruneisen_parameter": 1.15, "slope_cm-1_per_GPa": 2.9, "kinetic_energy_and_motion": "O 72%, Mo 28%"}, {"frequency_cm-1": 261, "symmetry": "Bg", "allowed_in": "Raman", "gruneisen_parameter": 1.4, "slope_cm-1_per_GPa": 3.7, "kinetic_energy_and_motion": "O 51%, Mo 33%, Hf 16%"}, {"frequency_cm-1": 263, "symmetry": "Bu", "allowed_in": "infrared", "gruneisen_parameter": 2.09, "slope_cm-1_per_GPa": 5.6, "kinetic_energy_and_motion": "O 64%, Hf 23%"}, {"frequency_cm-1": 263, "symmetry": "Ag", "allowed_in": "Raman", "gruneisen_parameter": 0.74, "slope_cm-1_per_GPa": 2.0, "kinetic_energy_and_motion": "O 73%, Mo 26%"}, {"frequency_cm-1": 306, "symmetry": "Bg", "allowed_in": "Raman", "gruneisen_parameter": 0.27, "slope_cm-1_per_GPa": 0.8, "kinetic_energy_and_motion": "O 74%, Mo 25%"}, {"frequency_cm-1": 308, "symmetry": "Bu", "allowed_in": "infrared", "gruneisen_parameter": -0.42, "slope_cm-1_per_GPa": -1.3, "kinetic_energy_and_motion": "O 81%, Mo 18%"}, {"frequency_cm-1": 321, "symmetry": "Au", "allowed_in": "infrared", "gruneisen_parameter": 0.84, "slope_cm-1_per_GPa": 2.8, "kinetic_energy_and_motion": "O 94%"}, {"frequency_cm-1": 326, "symmetry": "Ag", "allowed_in": "Raman", "gruneisen_parameter": 1.53, "slope_cm-1_per_GPa": 5.1, "kinetic_energy_and_motion": "Mo 54%, O 42%"}, {"frequency_cm-1": 329, "symmetry": "Bu", "allowed_in": "infrared", "gruneisen_parameter": -0.27, "slope_cm-1_per_GPa": -0.9, "kinetic_energy_and_motion": "O 88%"}, {"frequency_cm-1": 329, "symmetry": "Au", "allowed_in": "infrared", "gruneisen_parameter": 0.41, "slope_cm-1_per_GPa": 1.4, "kinetic_energy_and_motion": "O 92%"}, {"frequency_cm-1": 334, "symmetry": "Bg", "allowed_in": "Raman", "gruneisen_parameter": 0.7, "slope_cm-1_per_GPa": 2.4, "kinetic_energy_and_motion": "O 78%, Mo 19%"}, {"frequency_cm-1": 346, "symmetry": "Bg", "allowed_in": "Raman", "gruneisen_parameter": 1.41, "slope_cm-1_per_GPa": 5.0, "kinetic_energy_and_motion": "O 68%, Mo 30%"}, {"frequency_cm-1": 358, "symmetry": "Au", "allowed_in": "infrared", "gruneisen_parameter": 0.87, "slope_cm-1_per_GPa": 3.2, "kinetic_energy_and_motion": "O 89%"}, {"frequency_cm-1": 360, "symmetry": "Bu", "allowed_in": "infrared", "gruneisen_parameter": -0.07, "slope_cm-1_per_GPa": -0.2, "kinetic_energy_and_motion": "O 90%"}, {"frequency_cm-1": 366, "symmetry": "Ag", "allowed_in": "Raman", "gruneisen_parameter": 1.55, "slope_cm-1_per_GPa": 5.8, "kinetic_energy_and_motion": "O 88%"}, {"frequency_cm-1": 367, "symmetry": "Au", "allowed_in": "infrared", "gruneisen_parameter": 0.91, "slope_cm-1_per_GPa": 3.4, "kinetic_energy_and_motion": "O 87%"}, {"frequency_cm-1": 383, "symmetry": "Bg", "allowed_in": "Raman", "gruneisen_parameter": 0.84, "slope_cm-1_per_GPa": 3.3, "kinetic_energy_and_motion": "O 95%"}, {"frequency_cm-1": 389, "symmetry": "Bu", "allowed_in": "infrared", "gruneisen_parameter": 0.95, "slope_cm-1_per_GPa": 3.8, "kinetic_energy_and_motion": "O 93%"}, {"frequency_cm-1": 403, "symmetry": "Ag", "allowed_in": "Raman", "gruneisen_parameter": 0.3, "slope_cm-1_per_GPa": 1.2, "kinetic_energy_and_motion": "O 97%"}, {"frequency_cm-1": 417, "symmetry": "Bu", "allowed_in": "infrared", "gruneisen_parameter": 1.92, "slope_cm-1_per_GPa": 8.1, "kinetic_energy_and_motion": "O 93%"}, {"frequency_cm-1": 418, "symmetry": "Au", "allowed_in": "infrared", "gruneisen_parameter": 1.04, "slope_cm-1_per_GPa": 4.4, "kinetic_energy_and_motion": "O 97%"}, {"frequency_cm-1": 438, "symmetry": "Ag", "allowed_in": "Raman", "gruneisen_parameter": 1.04, "slope_cm-1_per_GPa": 4.6, "kinetic_energy_and_motion": "O 93%"}, {"frequency_cm-1": 442, "symmetry": "Bg", "allowed_in": "Raman", "gruneisen_parameter": 1.08, "slope_cm-1_per_GPa": 4.9, "kinetic_energy_and_motion": "O 89%"}, {"frequency_cm-1": 490, "symmetry": "Bu", "allowed_in": "infrared", "gruneisen_parameter": 0.84, "slope_cm-1_per_GPa": 4.2, "kinetic_energy_and_motion": "O 94%"}, {"frequency_cm-1": 554, "symmetry": "Au", "allowed_in": "infrared", "gruneisen_parameter": 0.43, "slope_cm-1_per_GPa": 2.4, "kinetic_energy_and_motion": "O 85%"}, {"frequency_cm-1": 561, "symmetry": "Bu", "allowed_in": "infrared", "gruneisen_parameter": 1.12, "slope_cm-1_per_GPa": 6.4, "kinetic_energy_and_motion": "O 79%, Mo 20%; stretches Mo–O"}, {"frequency_cm-1": 579, "symmetry": "Ag", "allowed_in": "Raman", "gruneisen_parameter": 0.35, "slope_cm-1_per_GPa": 2.1, "kinetic_energy_and_motion": "O 99%"}, {"frequency_cm-1": 589, "symmetry": "Au", "allowed_in": "infrared", "gruneisen_parameter": 1.17, "slope_cm-1_per_GPa": 7.0, "kinetic_energy_and_motion": "O 80%, Mo 20%; stretches Mo–O"}, {"frequency_cm-1": 594, "symmetry": "Bg", "allowed_in": "Raman", "gruneisen_parameter": 0.2, "slope_cm-1_per_GPa": 1.2, "kinetic_energy_and_motion": "O 99%"}, {"frequency_cm-1": 708, "symmetry": "Bg", "allowed_in": "Raman", "gruneisen_parameter": 0.99, "slope_cm-1_per_GPa": 7.1, "kinetic_energy_and_motion": "O 94%; stretches Mo–O"}, {"frequency_cm-1": 714, "symmetry": "Bu", "allowed_in": "infrared", "gruneisen_parameter": 0.58, "slope_cm-1_per_GPa": 4.2, "kinetic_energy_and_motion": "O 87%; stretches Mo–O"}, {"frequency_cm-1": 720, "symmetry": "Ag", "allowed_in": "Raman", "gruneisen_parameter": 1.14, "slope_cm-1_per_GPa": 8.4, "kinetic_energy_and_motion": "O 97%; stretches Mo–O"}, {"frequency_cm-1": 735, "symmetry": "Ag", "allowed_in": "Raman", "gruneisen_parameter": 0.94, "slope_cm-1_per_GPa": 7.0, "kinetic_energy_and_motion": "O 88%; stretches Mo–O"}, {"frequency_cm-1": 748, "symmetry": "Bg", "allowed_in": "Raman", "gruneisen_parameter": 0.92, "slope_cm-1_per_GPa": 7.0, "kinetic_energy_and_motion": "O 90%; stretches Mo–O"}, {"frequency_cm-1": 767, "symmetry": "Au", "allowed_in": "infrared", "gruneisen_parameter": 0.79, "slope_cm-1_per_GPa": 6.1, "kinetic_energy_and_motion": "O 96%; stretches Mo–O"}, {"frequency_cm-1": 828, "symmetry": "Bu", "allowed_in": "infrared", "gruneisen_parameter": 0.45, "slope_cm-1_per_GPa": 3.8, "kinetic_energy_and_motion": "O 90%; stretches Mo–O"}, {"frequency_cm-1": 834, "symmetry": "Bg", "allowed_in": "Raman", "gruneisen_parameter": 0.35, "slope_cm-1_per_GPa": 3.0, "kinetic_energy_and_motion": "O 88%; stretches Mo–O"}, {"frequency_cm-1": 857, "symmetry": "Au", "allowed_in": "infrared", "gruneisen_parameter": 0.43, "slope_cm-1_per_GPa": 3.8, "kinetic_energy_and_motion": "O 90%; stretches Mo–O"}, {"frequency_cm-1": 886, "symmetry": "Ag", "allowed_in": "Raman", "gruneisen_parameter": 0.44, "slope_cm-1_per_GPa": 4.0, "kinetic_energy_and_motion": "O 93%; stretches Mo–O"}, {"frequency_cm-1": 980, "symmetry": "Au", "allowed_in": "infrared", "gruneisen_parameter": -0.31, "slope_cm-1_per_GPa": -3.1, "kinetic_energy_and_motion": "O 89%; stretches Mo–O"}, {"frequency_cm-1": 1002, "symmetry": "Ag", "allowed_in": "Raman", "gruneisen_parameter": -0.34, "slope_cm-1_per_GPa": -3.5, "kinetic_energy_and_motion": "O 88%; stretches Mo–O"}, {"frequency_cm-1": 1010, "symmetry": "Bu", "allowed_in": "infrared", "gruneisen_parameter": -0.03, "slope_cm-1_per_GPa": -0.3, "kinetic_energy_and_motion": "O 86%; stretches Mo–O"}, {"frequency_cm-1": 1026, "symmetry": "Bg", "allowed_in": "Raman", "gruneisen_parameter": -0.05, "slope_cm-1_per_GPa": -0.5, "kinetic_energy_and_motion": "O 86%; stretches Mo–O"}], "bulk_modulus_GPa": 98, "percent_change_of_axes_for_1_percent_of_volume": {"a": -0.03, "b": 0.73, "c": 0.33}}, "ground_state": {"method": "r²SCAN", "program": "dft", "energy_above_hull_meV_per_atom": 0, "magnetic_order": "none"}, "notes_on_the_results": {"notes": ["The line at 80 cm⁻¹ moves too unevenly on the two sides to have a single slope. Squeezing and stretching give Grüneisen parameters of 2.99 and 0.46. Any other figure for such a line is the mean of the two sides', and counts as no value.", "A separate calculation of its harmonic spectrum, by frozen waves, found no imaginary mode at its own wavevectors."]}, "run_times": {"this_property": ["r²SCAN relaxation in a fixed cell, 9 runs (22 atoms, 144 k-points): from 22 s (3 steps) to 49 s (7 steps) on 16 vCPUs (AMD EPYC), summing to 5.2 min.", "r²SCAN DFPT Γ-point phonons with their ground state, 3 runs (22 atoms, 36 k-points): 42 to 53 s each on 16 vCPUs (AMD EPYC), summing to 2.3 min.", "Together these used 2.0 vCPU-hours."]}}